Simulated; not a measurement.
{"formula": "Lu6Zn23", "space_group": "Fm-3m", "property": "orbital make-up of the electronic states", "method": {"name": "r²SCAN, with Löwdin's projections of the states", "program": "our DFT code", "known_error": "In our tests on 61 crystals, our DFT code and VASP agreed within 0.05 eV on a centre and 1 point on a share nine times in ten, but another choice of orbitals often changes a share by 10 to 60% of itself, and typically moves a centre by 0.1 eV, or by 0.3 for an early metal's d and 0.7 for a metal's p."}, "notes": ["Our DFT code projects the states on free atoms' orbitals, made orthogonal by Löwdin's method, and our own script averages over energy, so counts and shares are approximate.", "A shell's centre is the mean energy of the middle 80% of its filled states, over all its element's atoms, and its marks are the means around their 10% and 90% points. Its count includes its share of the bonds, so a formally empty shell has one too.", "In our tests against measurement (in arXiv:1505.05245 and arXiv:2007.11150), r²SCAN put the d states of Zn and Cd 1.6 to 3.2 eV too high.", "Energies are from the Fermi level, and states are counted down to −12 eV, or −17 for Lu 5d and Zn 3d. A shell may have gaps between its marks, so its centre is a mean and needn't be a level. Weight in a distant band can pull a mark far out, and the centre too.", "Densities of states are of both spins, and are converged to about 5%, except beside narrow peaks and in dips. Those at the Fermi level are averaged over about 0.1 eV, so beside a steep edge they take in its tail.", "The d shell of Lu is wide enough to take in part of the neighbours' states, so its weight in the filled states and at the Fermi level can be too high.", "r²SCAN puts Lu's filled 4f levels too high, so their centre is too shallow.", "These states are calculated without spin–orbit coupling, which would split Lu 4f."], "caution": "Some of these results are doubtful; see the notes after them.", "values": {"filled_shells": {"Lu 5d": {"electrons_per_atom": 2.9, "centre_eV": -2.26, "lower_mark_eV": -6.8, "upper_mark_eV": -0.4}, "Lu 4f": {"electrons_per_atom": 14.0, "centre_eV": -5.14, "lower_mark_eV": -5.2, "upper_mark_eV": -5.1}, "Zn 3d": {"electrons_per_atom": 10.0, "centre_eV": -7.76, "lower_mark_eV": -8.4, "upper_mark_eV": -7.2}}, "states_at_the_fermi_level_per_eV_per_atom": 0.28, "mean_states_per_eV_per_atom_in_ranges_from_the_fermi_level": {"−1.5 to 0 eV": 0.38, "−0.3 to 0 eV": 0.37, "0 to 0.3 eV": 0.25, "0 to 1.5 eV": 0.35}, "shares_at_the_fermi_level_percent": {"Lu 5d": 50, "Zn 3d": 2, "the rest": 48}, "states_at_the_fermi_level_per_eV_per_atom_of_its_element": {"Lu 5d": 0.68, "Lu 4f": 0.001, "Zn 3d": 0.008}}, "structure": {"cell": {"a": 12.386}, "sites": [["Lu", "24e", 0.2967, 0, 0], ["Zn", "4a", 0, 0, 0], ["Zn", "24d", 0, 0.25, 0.25], ["Zn", "32f", 0.1224, 0.1224, 0.1224], ["Zn", "32f", 0.3292, 0.3292, 0.3292]], "relaxed_in": "r²SCAN", "starting_structure": "a calculated one from the Materials Project"}, "ground_state": {"method": "r²SCAN", "program": "our DFT code", "energy_above_hull_meV_per_atom": 9, "magnetic_order": "none"}, "notes_on_the_results": {"notes": ["Within 1.5 eV of the Fermi level the density of states, per eV and atom and averaged over about 0.1 eV, is highest (0.57) at +0.85 eV. It stays above half of that from +0.53 to +1.28 eV. Within 1.5 eV of the Fermi level it is lowest (0.21) at +1.35 eV.", "The rest of the states lies in shells that aren't named, such as most elements' outer s, or in no orbital, as between the atoms. At the Fermi level it is so large that the named shells are a poor description. Most metals' empty p shells aren't projected on, so their neighbours' counts and shares take in part of that weight."]}, "run_times": {"this_property": ["Our DFT code, r²SCAN single point with density of states (29 atoms, 5×5×5 k-mesh, 9×9×9 k-mesh for the density of states): 73 s on 16 vCPUs (Intel Xeon)."]}}